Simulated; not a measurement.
{"formula": "Cu3FeS4", "space_group": "I-42m", "property": "surface energy and work function", "of": {"face": "(1 1 2)", "terminations": ["0.5 S (out of 4 S), with Cu3Fe at 2.23 Å beneath it as cut", "3.5 S (out of 4 S), with Cu3Fe at 0.75 Å beneath it as cut"]}, "method": {"name": "r²SCAN on a slab", "program": "dft", "known_error": "In our r²SCAN tests on four faces of Fe and Ni, work functions were 0.25 to 1.0 eV too low, and Fe's mean surface energy matched measurement; other magnets' are untested."}, "notes": ["The slab was started in the crystal's magnetic order, and no other was tried at the face.", "The surface stress is rough: in our test on one face of a metal, it went from 0.8 to 1.9 N/m with the mesh and the thickness.", "The moments are sizes, for each element's outermost atoms, however deep those lie. Each is within a sphere whose radius is about 0.4 of its atom's shortest bond, so a change in that bond at the face changes the value by that alone.", "The cut shares one plane's atoms unevenly between the two sides, and a face that ends in a whole plane can have very different values.", "The cut breaks 9.6 Cu–S (2.26 Å) and 1.1 Fe–S (2.23 Å) bonds per nm², for the two new faces together.", "The slab's two sides differ, so its energy and stress are their means, and any pair of numbers is in the order of the terminations.", "The slab is bare and stoichiometric. A learned potential (PET-OMat) chose its cut and starting positions, from which r²SCAN relaxed it, with its middle held. A reconstruction may have been missed, and no other thickness was tried.", "The remaining notes are on the crystal's structure and ground state.", "Without a U, r²SCAN can turn an insulating sulfide or selenide with moments into a metal, as r²SCAN did GaV₄S₈ in our tests, though most such metals had no gap in HSE06 either.", "r²SCAN can give a metal moments that are too large, or that the real one lacks, and can choose the wrong order."], "caution": "Some of these results are doubtful; see the notes after them.", "values": {"mean_surface_energy_J_per_m2": 0.62, "work_function_eV": [5.76, 6.11], "mean_tensile_surface_stress_averaged_over_directions_N_per_m": -0.7, "outer_atoms_move_out_from_slab_middle_A": [{"S": -0.13}, {"S": {"least": -0.09, "greatest": 0.1}}], "moment_within_spheres_of_topmost_atoms_μB": [{"Fe": {"least": 2.46, "greatest": 3.23}}, {"Fe": 3.05}], "their_moment_within_spheres_in_the_crystal_μB": [{"Fe": 3.27}, {"Fe": 3.27}]}, "structure": {"cell": {"a": 5.216, "c": 10.363}, "sites": [["Cu", "2a", 0, 0, 0], ["Cu", "4d", 0, 0.5, 0.25], ["Fe", "2b", 0, 0, 0.5], ["S", "8i", 0.2477, 0.2477, 0.3758]], "relaxed_in": "r²SCAN", "starting_structure": "a calculated one from the Materials Project", "slab": {"atoms": 64, "thickness_A": 12.0, "surface_cell": {"a": 6.36, "b": 14.75, "gamma": 90.0}}}, "ground_state": {"method": "r²SCAN", "program": "dft", "energy_above_hull_meV_per_atom": 5, "magnetic_order": "ferromagnetic"}, "notes_on_the_results": {"notes": ["Relaxing moves Fe atoms by up to 1.5 Å, so the values are of a face that has rearranged, and may no longer end as it was cut.", "Another cut of this face gives 0.56 J/m², as the mean of its two sides."]}, "run_times": {"this_property": ["The learned potential PET-OMat, first guess at the structure, which DFT may not use (8 atoms): 7 s on 4 vCPUs (Intel Xeon).", "The learned potential PET-OMat, screening and relaxations of candidate slabs, 3 runs (at most 96 atoms): from 35 s (1 face) to 6.1 min (13 faces) on 16 vCPUs (AMD EPYC), summing to 7.5 min.", "r²SCAN relaxation in a fixed cell, 5 runs (spin-polarised, cell with vacuum): from 25 s (16 atoms, 49 k-points, 4 steps) to 6.5 min (48 atoms, 28 k-points, 5 steps) on 16 vCPUs (AMD EPYC), summing to 17 min.", "r²SCAN single point, 10 runs (spin-polarised): from 26 s (16 atoms, 121 k-points, cell with vacuum) to 9.2 min (64 atoms, 36 k-points, cell with vacuum) on 16 vCPUs (AMD EPYC), summing to 31 min.", "Together these used 15 vCPU-hours.", "These runs were for 5 cuts of its faces together."]}}